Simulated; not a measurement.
{"formula": "TiV4W3", "space_group": "P4/mmm", "property": "plasma frequency and Fermi velocity", "method": {"name": "r²SCAN", "program": "The DFT code and BoltzTraP2 26.3.1", "known_error": "In our tests on 28 metals, its plasma frequencies missed the measured ones by 13% in the median and were mostly too high, most of all in the magnets Fe and FeSn, at 1.7 and 2.6 times the measured."}, "notes": ["BoltzTraP2 interpolated the bands from 432 irreducible k-points. The sums over the Fermi surface are at 300 K, without spin–orbit coupling. The plasma frequency is Drude's, unscreened. All electrons are taken to have one mean free path λ, which isn't calculated. Correlations that make electrons heavier are left out.", "These are the figures of the magnetic order that is given, and can change much with that order."], "caution": "The crystal's structure or ground state is in some doubt; see the notes after the results.", "structure": {"cell": {"a": 4.355, "c": 6.16}, "sites": [["Ti", "1a", 0, 0, 0], ["V", "4i", 0, 0.5, 0.255], ["W", "1b", 0, 0, 0.5], ["W", "1c", 0.5, 0.5, 0], ["W", "1d", 0.5, 0.5, 0.5]], "relaxed_in": "r²SCAN", "starting_structure": "a calculated one from the Alexandria database"}, "values": {"plasma_frequency_eV": 6.31, "rms_fermi_velocity_1e5_m_per_s": 4.73, "resistivity_times_mean_free_path_1e-16_ohm_m2": 6.49, "lowest_plasma_frequency_eV": 6.31, "highest_plasma_frequency_eV": 6.32, "resistivity_times_mean_free_path_along_best_axis_1e-16_ohm_m2": 6.41, "resistivity_times_mean_free_path_along_worst_axis_1e-16_ohm_m2": 6.64, "spin_polarisation_of_current_percent": 5}, "ground_state": {"method": "r²SCAN", "program": "dft", "energy_above_hull_meV_per_atom": 29, "magnetic_order": "ferromagnetic", "kind_of_order_is_decided_in_this_method": false}, "notes_on_the_results": {"notes": ["The plasma frequency is 6.31 eV in the ab plane and 6.32 along c, with a root mean square of 6.31.", "The resistivity times λ is 6.41 × 10⁻¹⁶ Ω m² in the ab plane and 6.64 along c, with a harmonic mean of 6.49.", "The mean plasma frequency is 4.58 eV for the majority spin and 4.34 eV for the minority spin, which add in squares. In these sums the two spins have 0.41 and 0.59 states per eV and atom, with root-mean-square velocities of 5.35 and 4.24 × 10⁵ m/s. With one relaxation time, the current's spin polarisation is 5%, in favour of the majority spin.", "The remaining notes are on the crystal's structure and ground state.", "The magnetic order is undecided, since the lowest states are too close to rank with confidence. DFT often gives a metal weak moments that the real one lacks, so this one's may not be real."]}, "run_times": {"this_property": ["r²SCAN single point with band energies, 5 runs (8 atoms, 768 k-points, spin-polarised): from 13 s (bands at 75 k-points) to 20 s (bands at 320 k-points) on 16 vCPUs (AMD EPYC), summing to 83 s.", "BoltzTraP2, band interpolation and Boltzmann transport, 3 runs (8 atoms, 20 bands): from 14 s (168 irreducible k-points) to 17 s (432 irreducible k-points) on 4 vCPUs (AMD EPYC), summing to 46 s.", "Together these used 25 vCPU-minutes."]}}